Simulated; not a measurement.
{"formula": "CoOs2F12", "space_group": "P-1", "property": "magnetic ground state among collinear orders", "method": {"name": "r²SCAN+U+rVV10 (U = 2.3 eV on Co)", "program": "dft", "known_error": "On oxides and halides with a U in our tests, it told rightly whether a magnet has a net moment or is an antiferromagnet in 158 of 184, missed measured ordered moments by 0.3 μB on average, and gave an order to 10 of 11 that really have none. Its competing phases and elements may have used any of our builds. Put on one zero, their energies agreed within 0.13 meV per atom in nine of ten, but about one magnetic run in fifty ended in another state."}, "notes": ["The moments are spins alone, and a site's is that within a sphere whose radius is about 0.4 of its atom's shortest bond. That holds only a third to three quarters of a 4d or 5d ion's spin.", "A label such as F1 counts that element's sites, in the structure's order.", "The values with spin–orbit coupling rest on a further run, with no atom moved and the spins started along c. All the others leave it out.", "With spin–orbit coupling a gap in r²SCAN+U+rVV10 is usually too narrow, so it needn't be nearer the real one than the gap without.", "The magnetic orders were compared without spin–orbit coupling, which is strong on Os, and can change which is lowest."], "caution": "Some of these results are doubtful; see the notes after them.", "structure": {"cell": {"a": 4.933, "b": 5.366, "c": 8.479, "alpha": 74.45, "beta": 89.8, "gamma": 62.81}, "sites": [["Co", "1a", 0, 0, 0], ["Os", "2i", 0.2554, 0.5053, 0.7405], ["F", "2i", 0.0183, 0.2591, 0.1303], ["F", "2i", 0.0275, 0.2611, 0.4461], ["F", "2i", 0.0572, 0.2582, 0.794], ["F", "2i", 0.4451, 0.7386, 0.7071], ["F", "2i", 0.4631, 0.7443, 0.0546], ["F", "2i", 0.4761, 0.7397, 0.3686]], "relaxed_in": "r²SCAN+U+rVV10 (U = 2.3 eV on Co)", "starting_structure": "a guess, made by putting other elements into another crystal's structure, and relaxing or resizing it with learned potentials"}, "values": {"magnetic_order": "antiferromagnetic", "kind_of_order_is_decided_in_this_method": true, "net_moment_μB_per_formula_unit": 0.0, "site_moments_μB": {"Co": [2.63, -2.63], "Os": [1.31, -1.31], "F1": [0.05, -0.05], "F2": [0.18, -0.18], "F3": [0.05, -0.05], "F4": [0.16, -0.16], "F5": [0.04, -0.04], "F6": [0.17, -0.17]}, "with_spin_orbit": {"sizes_of_spin_moments_μB": {"Co": 2.63, "Os": 1.27, "F": {"from": 0.04, "to": 0.17}}}, "without_it_on_the_same_k_points": {"sizes_of_spin_moments_μB": {"Co": 2.63, "Os": 1.31, "F": {"from": 0.04, "to": 0.18}}}, "list_of_orders": [{"order": "the ground state's order (spins opposed in all of the Co–Os pairs at 3.69 Å, all at 3.71 Å and all of the Os–Os pairs at 4.73 Å)", "energy_meV_per_magnetic_atom": -23}, {"order": "Co opposed to Os (spins opposed in all of the Co–Os pairs at 3.69 Å, all at 3.71 Å and none of the Os–Os pairs at 4.73 Å)", "energy_meV_per_magnetic_atom": -23}, {"order": "spins opposed in all of the Co–Os pairs at 3.69 Å, none at 3.71 Å and all of the Os–Os pairs at 4.73 Å", "energy_meV_per_magnetic_atom": -21}, {"order": "parallel spins", "energy_meV_per_magnetic_atom": 0}]}, "ground_state": {"method": "r²SCAN+U+rVV10", "program": "dft", "energy_above_hull_meV_per_atom": 0}, "notes_on_the_results": {"notes": ["By their coarse meshes of k-points, the list's energies can be several meV off.", "Spins are opposed in all of the Co–Os pairs at 3.67 Å and in all at 3.70 Å. The spins form alternating (001) layers, 2.1 to 3.9 Å apart.", "This is the lowest state found from 18 collinear starts. The list's distances and energies, per Co or Os atom, are from rougher runs with fewer k-points, on the structure relaxed from parallel spins. With the two compared states relaxed and with the full k-points, this state lies 25 meV per Co or Os atom below parallel spins. The list leaves out further states, from −20 up.", "The electrons with a U may settle in several states, and this is the lowest that a search found in this cell.", "The ground state's band edges weren't searched for again with spin–orbit coupling, so its gap with that may be too wide.", "The crystal has moments on Os, which has no U, and in our tests on such compounds the gap in r²SCAN+U+rVV10 was typically a third of HSE06's."]}}